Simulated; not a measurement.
{"formula": "Y3GaSi3", "space_group": "Imm2", "property": "phonon-limited electrical resistivity", "method": {"name": "Harmonic phonons and their coupling to the electrons by linear response in r²SCAN, without spin–orbit coupling, and then the Boltzmann equation, whose result our own script scales to the converged plasma energy", "program": "dft", "known_error": "In our tests it gave 0.35 to 1.6 times the measured resistivities of 37 compounds, and typically 0.85 times."}, "notes": ["The mesh of phonons stands for a supercell 12 Å wide. The electrons' smearing of 0.4 eV, with which the phonons were calculated, can hide a weak charge-density wave. For the sums over the Fermi surface, the phonons and their coupling were interpolated onto a much denser mesh.", "The resistivity that is given without an axis is the inverse of the conductivity's mean over directions, the mean free path is a mean too, and the plasma energy a root mean square.", "In our tests on 20 superconductors, λ in r²SCAN was typically 1.5 times the value inferred from experiment."], "caution": "Some of these results are doubtful; see the notes after them.", "values": {"resistivity_300K_microohm_cm": 32, "resistivity_by_axis_300K_microohm_cm": {"a": 18, "b": 54, "c": 47}, "resistivity_rise_300K_percent_per_K": 0.38, "resistivity_77K_microohm_cm": 4.2, "resistivity_of_8nm_wire_along_best_of_three_axes_300K_microohm_cm": 29, "current_weighted_mean_free_path_300K_nm": 8.4, "drude_lifetime_300K_fs": 15, "electronic_thermal_conductivity_by_wiedemann_franz_300K_W_per_m_K": 23, "plasma_energy_eV": 3.2, "plasma_energy_by_axis_eV": {"a": 4.3, "b": 2.5, "c": 2.5}, "root_mean_square_fermi_speed_1e6_m_per_s": 0.49, "states_of_both_spins_at_fermi_level_per_eV_per_atom": 0.34, "electron_phonon_coupling_lambda": 0.27, "transport_electron_phonon_coupling": 0.29, "phonon_energy_below_which_half_of_the_transport_coupling_lies_meV": 18, "phonon_energy_below_which_half_of_the_resistivity_at_77K_lies_meV": 16}, "structure": {"cell": {"a": 3.889, "b": 4.241, "c": 17.817}, "sites": [["Y", "2a", 0, 0, 0], ["Y", "2a", 0, 0, 0.3701], ["Y", "2b", 0, 0.5, 0.6806], ["Ga", "2b", 0, 0.5, 0.2506], ["Si", "2a", 0, 0, 0.5366], ["Si", "2a", 0, 0, 0.8325], ["Si", "2b", 0, 0.5, 0.1173]], "relaxed_in": "r²SCAN", "starting_structure": "a calculated one from the Alexandria database"}, "ground_state": {"method": "r²SCAN", "program": "dft", "energy_above_hull_meV_per_atom": 13, "magnetic_order": "none"}, "notes_on_the_results": {"notes": ["In μΩ cm, the resistivity is 1207 times the transport coupling, λ_tr, over the square of the plasma energy in eV, times 0.93 for how fully 300 K excites the phonons, and times 1.00 for the rest: the current favours the states that scatter least, and the bands change within kT of the Fermi level. The rise with temperature and the value at 77 K are by Ziman's formula, which at 77 K lay 10 to 80% above the full Boltzmann equation in our tests.", "The wire is a square one along a, the best of three directions at right angles, whose walls scatter every electron diffusely. Wires in other directions may differ: in our two tests on cubic metals, they gave up to 7% more in NiAl, and about twice as much in ReO₃.", "The mean free path isn't scaled to the converged plasma energy, and its convergence with the mesh for the Fermi surface wasn't checked. With an eighth of the points on the mesh for the Fermi surface, the resistivity comes out within 1%, and the wire's differs by under 1%. The full mesh's density of states is within 3% of the converged one. The phonons' own mesh wasn't refined. The phonons were calculated directly at none of the wavevectors that would double the primitive cell, so an instability there could be missed."]}, "run_times": {"this_property": ["r²SCAN single point, 2 runs (7 atoms): 5 s (64 k-points) and 27 s (640 k-points) on 4 vCPUs (Intel Xeon).", "r²SCAN relaxation (7 atoms, 320 k-points, 2 steps): 4 s on 16 vCPUs (AMD EPYC).", "r²SCAN DFPT electron–phonon coupling with its ground state, Boltzmann resistivity and Eliashberg equations (7 atoms, 243 k-points, 9-point q-mesh, 4,608-point fine k- and q-mesh): 32 min on 60 vCPUs (Intel Xeon).", "Together these used 32 vCPU-hours."]}}